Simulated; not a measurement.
{"formula": "LiGaHfBr6", "space_group": "P-31c", "property": "spin–orbit splittings at the band edges", "method": {"name": "r²SCAN with spin–orbit coupling", "program": "dft", "known_error": "In our tests on 11 semiconductors with no atom heavier than tellurium, r²SCAN's split-off energies were typically 5% under the measured ones (in Carrier and Wei, arXiv:cond-mat/0403409), while its gaps are usually too narrow, and its spin splittings have had only one test against measurement (Sakano et al., arXiv:1205.3005)."}, "notes": ["The bands, and so the gap, were made self-consistent with spin–orbit coupling, with no atom moved.", "The crystal has an inversion, which with time reversal keeps every level twofold, so no band's spins are split.", "The remaining notes are on the crystal's structure and ground state.", "The gap of a halide in r²SCAN+rVV10 is typically 25 to 35% too narrow, by our tests."], "values": {"r²SCAN_gap_without_the_coupling_eV": 2.24, "r²SCAN_gap_with_the_coupling_eV": 2.19, "valence_top_at": "Γ", "conduction_bottom_at": "M", "valence_spin_splitting_meV": 0, "valence_spin_splitting_coefficient_α_eV_Å": 0, "conduction_spin_splitting_meV": 0, "conduction_spin_splitting_coefficient_α_eV_Å": 0}, "structure": {"cell": {"a": 6.851, "c": 13.054}, "sites": [["Li", "2c", "1/3", "2/3", 0.25], ["Ga", "2b", 0, 0, 0], ["Hf", "2d", "2/3", "1/3", 0.25], ["Br", "12i", 0.0102, 0.3696, 0.634]], "relaxed_in": "r²SCAN+rVV10", "starting_structure": "a calculated one from the Alexandria database"}, "ground_state": {"method": "r²SCAN+rVV10", "program": "dft", "energy_above_hull_meV_per_atom": 42, "magnetic_order": "none"}, "notes_on_the_results": {"notes": ["Without the coupling, neither edge is a threefold level that lies clear of the other bands, so no split-off energy is given."]}, "run_times": {"this_property": ["r²SCAN single point, 2 runs (18 atoms): 15 s (32 k-points) and 21 s (75 k-points) on 4 vCPUs (Intel Xeon).", "r²SCAN single point with band energies (18 atoms, 32 k-points, bands at 25 k-points): 8 s on 16 vCPUs (Intel Xeon).", "r²SCAN single point with band energies (18 atoms, 32 k-points, bands at 9 k-points): 22 s on 4 vCPUs (Intel Xeon).", "r²SCAN+SOC single point with band energies (18 atoms, 32 k-points, with a search for the band edges over many further k-points): 19 s on 16 vCPUs (Intel Xeon).", "Together these used 11 vCPU-minutes."]}}